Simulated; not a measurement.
{"formula": "Nd(HSeO3)(SeO3)·2H2O", "space_group": "P2_12_12_1", "property": "effective masses", "method": {"name": "r²SCAN+rVV10 without spin–orbit coupling or phonons, as the bare bands' conductivity masses, averaged over each edge's carriers at 300 K", "program": "Our DFT code and BoltzTraP2 26.3.1"}, "notes": ["The layers lie in the ab plane.", "A carrier's mass is the harmonic mean over directions.", "The distance to the next band is the least at one k-point, among the states within 0.1 eV of the edge.", "Real 4f levels, which are left out, can lie within the gap, and then take the place of a band edge.", "Coordinates of k are in the reciprocal axes of the conventional cell.", "The remaining notes are on the crystal's structure and ground state.", "Nd is calculated as trivalent, with its 4f electrons held in the core, so their moment and levels are left out. Its PAW file is pslibrary's, regenerated with an added f projector that was set by agreement with VASP.", "The gap in r²SCAN+rVV10 is usually too narrow, but the 4f levels that are left out, above all Pr's and Tb's, can really lie inside a wide gap, and make the real one narrower still."], "caution": "Some of these results are doubtful; see the notes after them.", "values": {"electron_mass_mₑ": 4.0, "electron_masses_by_direction_mₑ": {"along b": 3.5, "along a": 3.9, "along c": 4.9}, "electron_mass_within_layers_mₑ": 3.7, "electron_density_of_states_mass_mₑ": 4.9, "effective_density_of_conduction_states_at_300_K_per_cm3": 2.7e+20, "conduction_bottom_at": "near k = (0, 0.44, 0)", "distance_to_the_next_conduction_band_eV": 0.0, "hole_mass_mₑ": 8.4, "hole_masses_by_direction_mₑ": {"along b": 4.4, "along a": 10, "along c": 35}, "hole_mass_within_layers_mₑ": 6.1, "hole_density_of_states_mass_mₑ": 8.8, "effective_density_of_valence_states_at_300_K_per_cm3": 6.6e+20, "valence_top_at": "zone-boundary point k = (0, 0, 0.5)", "distance_to_the_next_valence_band_eV": 0.0}, "structure": {"cell": {"a": 6.742, "b": 7.067, "c": 16.035}, "sites": [["Nd", "4a", 0.1254, 0.1166, 0.2139], ["H", "4a", 0.0181, 0.4261, 0.092], ["H", "4a", 0.0537, 0.2501, 0.8915], ["H", "4a", 0.0948, 0.2608, 0.0315], ["H", "4a", 0.1765, 0.0742, 0.9159], ["H", "4a", 0.2017, 0.1716, 0.5496], ["Se", "4a", 0.1367, 0.3182, 0.4265], ["Se", "4a", 0.1558, 0.38, 0.7264], ["O", "4a", 0.0235, 0.8892, 0.7004], ["O", "4a", 0.0744, 0.2095, 0.5223], ["O", "4a", 0.0816, 0.1649, 0.9379], ["O", "4a", 0.0914, 0.9024, 0.0946], ["O", "4a", 0.0988, 0.3117, 0.0893], ["O", "4a", 0.1475, 0.1195, 0.3671], ["O", "4a", 0.1895, 0.4407, 0.2581], ["O", "4a", 0.1948, 0.7949, 0.2644]], "relaxed_in": "r²SCAN+rVV10", "starting_structure": "a calculated one from the Materials Project"}, "ground_state": {"method": "r²SCAN+rVV10", "program": "our DFT code", "energy_above_hull_meV_per_atom": 0, "magnetic_order_without_4f_moments": "none"}, "notes_on_the_results": {"notes": ["Two bands meet at the valence top, to within 5 meV."], "on_the_method": {"known_error": "We have no test on bands as narrow as its electrons' and holes', whose masses depend strongly on the functional, and whose real carriers often hop as small polarons."}}, "run_times": {"this_property": ["Our DFT code, r²SCAN+rVV10 single point with band energies, 6 runs (64 atoms, 18 k-points): from 16 s (bands at 4 k-points) to 4.9 min (bands at 320 k-points) on 16 vCPUs (AMD EPYC), summing to 14 min.", "BoltzTraP2, band interpolation and Boltzmann transport (64 atoms, 18 bands, 233 irreducible k-points): 8 s on 4 vCPUs (AMD EPYC).", "Together these used 3.6 vCPU-hours."]}}